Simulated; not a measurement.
{"formula": "Cs3VBr6", "space_group": "R-3c", "property": "orbital make-up of the electronic states", "method": {"name": "r²SCAN+U+rVV10 (U = 1 eV on V), with Löwdin's projections of the states", "program": "our DFT code", "known_error": "In our tests on eleven compounds of Cr to Ni, VASP's U, which acts on other orbitals than our DFT code's, gave the d states 1 to 9 points more of the valence edge, in one made the lowest empty state another band's, and moved the d states' centre up by up to 0.4 eV and the anion's p down by up to 0.6 in the five where those were compared, while another choice of orbitals often changes a share by 10 to 60% of itself."}, "notes": ["Our DFT code projects the states on free atoms' orbitals, made orthogonal by Löwdin's method, and our own script averages over energy, so counts and shares are approximate.", "A shell's centre is the mean energy of the middle 80% of its filled states, over all its element's atoms, and its marks are the means around their 10% and 90% points. Its count includes its share of the bonds, so a formally empty shell has one too.", "Energies are from the valence-band top, and states are counted down to −17 eV. A shell may have gaps between its marks, so its centre is a mean and needn't be a level. Weight in a distant band can pull a mark far out, and the centre too.", "The U lowers the filled states of the shell that it acts on and raises the empty ones, so these figures depend on its size.", "The shares of the highest filled and the lowest empty state are means over any states that are degenerate with them. Those within 0.3 eV can differ, since a flatter band nearby can outweigh that state.", "The rest of the states lies in shells that aren't named, such as most elements' outer s, or in no orbital, as between the atoms. Most metals' empty p shells aren't projected on, so their neighbours' counts and shares take in part of that weight.", "The empty d shell of Cs isn't projected on, so the other atoms' shares take in part of that weight.", "These states are calculated without spin–orbit coupling, which would split Br 4p and Cs 5p.", "The remaining notes are on the crystal's structure and ground state.", "In our tests on five chlorides and bromides, the gap in r²SCAN with a U was up to 1.5 eV too narrow.", "r²SCAN+U+rVV10 can choose the wrong magnetic order, or give one to a crystal that really has none."], "caution": "The crystal's structure or ground state is in some doubt; see the notes after the results.", "values": {"filled_shells": {"Cs 5p": {"electrons_per_atom": 6.0, "centre_eV": -6.87, "lower_mark_eV": -7.0, "upper_mark_eV": -6.7}, "V 3d": {"electrons_per_atom": 3.4, "centre_eV": -1.52, "lower_mark_eV": -3.1, "upper_mark_eV": 0.0}, "Br 4p": {"electrons_per_atom": 5.6, "centre_eV": -1.42, "lower_mark_eV": -2.6, "upper_mark_eV": -0.5}}, "shares_within_0.3_eV_of_the_valence_band_top_percent": {"V 3d": 58, "Br 4p": 40, "the rest": 2}, "shares_within_0.3_eV_of_the_conduction_band_bottom_percent": {"V 3d": 86, "Br 4p": 13, "the rest": 1}, "shares_of_the_highest_filled_state_percent": {"V 3d": 56, "Br 4p": 43, "the rest": 1}, "shares_of_the_lowest_empty_state_percent": {"V 3d": 87, "Br 4p": 12, "the rest": 2}, "other_spins_edge_below_the_valence_band_top_eV": 0.3, "other_spins_edge_above_the_conduction_band_bottom_eV": 1.24, "top_and_bottom_have_opposite_spins": false}, "structure": {"cell": {"a": 13.136, "c": 16.149}, "sites": [["Cs", "18e", 0.356, 0, 0.25], ["V", "6b", 0, 0, 0], ["Br", "36f", 0.0137, 0.1653, 0.4068]], "relaxed_in": "r²SCAN+U+rVV10 (U = 1 eV on V)", "starting_structure": "a calculated one from the Alexandria database"}, "ground_state": {"method": "r²SCAN+U+rVV10", "program": "our DFT code", "energy_above_hull_meV_per_atom": 40, "magnetic_order": "ferromagnetic", "kind_of_order_is_decided_in_this_method": false}, "notes_on_the_results": {"notes": ["The highest energy at which Cs 5p holds most of the states is −6.75 eV, and the next band begins 3.20 eV above that.", "The remaining notes are on the crystal's structure and ground state.", "The magnetic order is undecided, since the lowest states are too close to rank with confidence. The spins lie 8.0 Å or more apart and hardly couple, so they would be paramagnetic at all but the lowest temperatures.", "The electrons with a U may settle in several states, and this is the lowest that a search found in this cell."]}, "run_times": {"this_property": ["Our DFT code, r²SCAN+U+rVV10 single point with density of states (20 atoms, 3×3×3 k-mesh, 6×6×6 k-mesh for the density of states, spin-polarised): 59 s on 16 vCPUs (AMD EPYC)."]}}